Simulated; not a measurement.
{"formula": "NaAlF4", "space_group": "Cmcm", "property": "spin–orbit splittings at the band edges", "method": {"name": "r²SCAN with spin–orbit coupling", "program": "dft", "known_error": "In our tests on 11 semiconductors with no atom heavier than tellurium, r²SCAN's split-off energies were typically 5% under the measured ones (in Carrier and Wei, arXiv:cond-mat/0403409), while its gaps are usually too narrow, and its spin splittings have had only one test against measurement (Sakano et al., arXiv:1205.3005)."}, "notes": ["The bands, and so the gap, were made self-consistent with spin–orbit coupling, with no atom moved.", "The crystal has an inversion, which with time reversal keeps every level twofold, so no band's spins are split.", "The remaining notes are on the crystal's structure and ground state.", "The gap of a halide in r²SCAN is typically 25 to 35% too narrow, by our tests."], "values": {"r²SCAN_gap_without_the_coupling_eV": 7.74, "r²SCAN_gap_with_the_coupling_eV": 7.74, "valence_top_at": "Γ", "conduction_bottom_at": "Γ", "valence_spin_splitting_meV": 0, "valence_spin_splitting_coefficient_α_eV_Å": 0, "conduction_spin_splitting_meV": 0, "conduction_spin_splitting_coefficient_α_eV_Å": 0}, "structure": {"cell": {"a": 3.622, "b": 14.913, "c": 5.251}, "sites": [["Na", "4c", 0, 0.3046, 0.25], ["Al", "4c", 0, 0.0852, 0.25], ["F", "4a", 0, 0, 0], ["F", "4c", 0, 0.581, 0.25], ["F", "8f", 0, 0.1701, 0.487]], "relaxed_in": "r²SCAN", "starting_structure": "a measured one from the Crystallography Open Database"}, "ground_state": {"method": "r²SCAN", "program": "dft", "energy_above_hull_meV_per_atom": 2, "magnetic_order": "none"}, "notes_on_the_results": {"notes": ["Without the coupling, neither edge is a threefold level that lies clear of the other bands, so no split-off energy is given."]}, "run_times": {"this_property": ["r²SCAN+SOC single point with band energies (12 atoms, 80 k-points, with a search for the band edges over many further k-points): 8 s on 16 vCPUs (AMD EPYC)."]}}